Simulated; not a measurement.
{"series": "CH2CC* + O* → CHCC* + OH*, on the clean faces of conductors", "what_changes": "the face", "about": "These values are gathered from the members' own records, and the series may have further members that aren't given here. A pair of members is compared in the methods that have both. The methods disagree on it if two put it in opposite orders, each by more than any stated margin, and it's otherwise too close to tell if one is within that margin. Signs are counted likewise. A percentage is null where the mean size is within the margin. Agreement between methods doesn't show that they're right.", "quantities": [{"quantity": "the reaction's energy, in eV", "methods_and_checks": ["Plane-wave PAW DFT. rev-vdW-DF2 made the structures and vibrations, from starts that learned potentials proposed, and r²SCAN+rVV10, optB88-vdW and RPBE are single points on those structures. optB88-vdW is close kin to rev-vdW-DF2, so their agreement shows little, and RPBE has no dispersion, so it binds large fragments too weakly. A star marks what is adsorbed. Each fragment is alone in its cell on a clean face, where a film that grows is crowded and rough. Energies are electronic, with no zero-point energy unless they say so. Against 9 binding energies of H, O and small molecules on Ru, Rh and Ir, derived from measurements, the mean absolute error was 0.33 eV (29% of the mean size) in rev-vdW-DF2, 0.49 (43%) in r²SCAN+rVV10, 0.33 (29%) in optB88-vdW and 0.29 (25%) in RPBE. In rev-vdW-DF2, all of them were too strong. RPBE's error is mostly that of NH₃ and two alkanes, which it binds too weakly or not at all. In rev-vdW-DF2, 7 differences between them of over 0.2 eV (0.61 on average) were 25% off, and 100% had the right sign. So rev-vdW-DF2 missed our pass mark (0.2 eV and 25%, with differences under 50% off and 85% right in sign). Trends between faces are barely tested. No measured case had a halogen, a precursor or a large ligand, or was on Mo or a compound."], "members": [{"member": "Co(0001)", "rev-vdW-DF2": 0.43, "r²SCAN+rVV10": 0.22, "optB88-vdW": 0.5, "RPBE": 0.57}, {"member": "Ir(211)", "rev-vdW-DF2": 0.62, "r²SCAN+rVV10": 0.58, "optB88-vdW": 0.67, "RPBE": 0.67}, {"member": "Mo(110)", "rev-vdW-DF2": 0.71, "r²SCAN+rVV10": 0.65, "optB88-vdW": 0.78, "RPBE": 0.87}, {"member": "Mo(111)", "rev-vdW-DF2": 0.61, "r²SCAN+rVV10": 0.53, "optB88-vdW": 0.63, "RPBE": 0.46}, {"member": "Mo(321)", "rev-vdW-DF2": 0.22, "r²SCAN+rVV10": 0.22, "optB88-vdW": 0.24, "RPBE": 0.15}, {"member": "Ni(111)", "rev-vdW-DF2": 0.39, "r²SCAN+rVV10": 0.27, "optB88-vdW": 0.41, "RPBE": 0.5}, {"member": "Rh(211)", "rev-vdW-DF2": 0.19, "r²SCAN+rVV10": 0.11, "optB88-vdW": 0.22, "RPBE": 0.24}, {"member": "Ru(0001)", "rev-vdW-DF2": 0.72, "r²SCAN+rVV10": 0.72, "optB88-vdW": 0.76, "RPBE": 0.79}, {"member": "Ru(10-11)", "rev-vdW-DF2": 0.36, "r²SCAN+rVV10": 0.3, "optB88-vdW": 0.43, "RPBE": 0.5}, {"member": "Ru(10-15)", "rev-vdW-DF2": 0.56, "r²SCAN+rVV10": 0.54, "optB88-vdW": 0.59, "RPBE": 0.57}, {"member": "W(110)", "rev-vdW-DF2": 0.99, "r²SCAN+rVV10": 0.93, "optB88-vdW": 1.09, "RPBE": 1.14}], "agreement": {"margin": 0.05, "all methods but RPBE": {"on_each_member's_sign": {"agree": 11, "disagree": 0}, "on_each_pair's_order": {"agree": 45, "disagree": 1, "too_close_to_tell": 9}}, "all methods": {"on_each_member's_sign": {"agree": 11, "disagree": 0}, "on_each_pair's_order": {"agree": 41, "disagree": 4, "too_close_to_tell": 10}}, "r²SCAN+rVV10 against rev-vdW-DF2": {"on_each_member's_sign": {"agree": 11, "disagree": 0}, "on_each_pair's_order": {"agree": 45, "disagree": 1, "too_close_to_tell": 9}, "mean_difference": -0.0664, "mean_absolute_difference_as_percent_of_the_mean_size": 12.6, "mean_absolute_difference_in_changes_between_members_as_percent_of_their_mean_size": 23.3}, "optB88-vdW against rev-vdW-DF2": {"on_each_member's_sign": {"agree": 11, "disagree": 0}, "on_each_pair's_order": {"agree": 49, "disagree": 0, "too_close_to_tell": 6}, "mean_difference": 0.0473, "mean_absolute_difference_as_percent_of_the_mean_size": 9.0, "mean_absolute_difference_in_changes_between_members_as_percent_of_their_mean_size": 11.1}, "RPBE against rev-vdW-DF2": {"on_each_member's_sign": {"agree": 11, "disagree": 0}, "on_each_pair's_order": {"agree": 45, "disagree": 1, "too_close_to_tell": 9}, "mean_difference": 0.06, "mean_absolute_difference_as_percent_of_the_mean_size": 19.0, "mean_absolute_difference_in_changes_between_members_as_percent_of_their_mean_size": 39.8}}}, {"quantity": "the barrier, as the rise from the reactants to the highest of them, the top and the products, in eV", "methods_and_checks": ["Plane-wave PAW DFT. rev-vdW-DF2 made the structures and vibrations, from starts that learned potentials proposed, and r²SCAN+rVV10, optB88-vdW and RPBE are single points on those structures. optB88-vdW is close kin to rev-vdW-DF2, so their agreement shows little, and RPBE has no dispersion, so it binds large fragments too weakly. A star marks what is adsorbed. Each fragment is alone in its cell on a clean face, where a film that grows is crowded and rough. Energies are electronic, with no zero-point energy unless they say so. Against 15 barriers of small molecules on Ru, Rh, Ir and NiAl, derived from measurements (three are those of functionals that match molecular beams, one of them RPBE), the mean absolute error was 0.41 eV (46% of the mean size) in rev-vdW-DF2, 0.50 (55%) in r²SCAN+rVV10, 0.35 (39%) in optB88-vdW and 0.16 (18%) in RPBE. On average rev-vdW-DF2 put the 7 from the gas 0.56 eV (77%) too low, the 5 splittings on the surface 0.29 eV (31%) too low and the 3 recombinations 0.28 eV (22%) too high. In rev-vdW-DF2, 29 differences between them of over 0.2 eV (0.87 on average) were 58% off, and 86% had the right sign. So rev-vdW-DF2 missed our pass mark (0.2 eV and 25%, with differences under 50% off and 85% right in sign). RPBE met it. Trends between faces are barely tested. No measured case had a halogen, a precursor or a large ligand, or was on Mo or a silicide."], "members": [{"member": "Co(0001)", "rev-vdW-DF2": 1.28, "r²SCAN+rVV10": 1.18, "optB88-vdW": 1.35, "RPBE": 1.36}, {"member": "Ir(211)", "rev-vdW-DF2": 2.08, "r²SCAN+rVV10": 2.22, "optB88-vdW": 2.13, "RPBE": 2.09}, {"member": "Mo(110)", "rev-vdW-DF2": 1.45, "r²SCAN+rVV10": 1.47, "optB88-vdW": 1.5, "RPBE": 1.57}, {"member": "Mo(111)", "rev-vdW-DF2": 1.26, "r²SCAN+rVV10": 1.3, "optB88-vdW": 1.31, "RPBE": 1.19}, {"member": "Mo(321)", "rev-vdW-DF2": 1.44, "r²SCAN+rVV10": 1.57, "optB88-vdW": 1.52, "RPBE": 1.51}, {"member": "Ni(111)", "rev-vdW-DF2": 1.35, "r²SCAN+rVV10": 1.28, "optB88-vdW": 1.37, "RPBE": 1.4}, {"member": "Rh(211)", "rev-vdW-DF2": 1.26, "r²SCAN+rVV10": 1.32, "optB88-vdW": 1.35, "RPBE": 1.55}, {"member": "Ru(0001)", "rev-vdW-DF2": 1.73, "r²SCAN+rVV10": 1.89, "optB88-vdW": 1.76, "RPBE": 1.74}, {"member": "Ru(10-11)", "rev-vdW-DF2": 1.7, "r²SCAN+rVV10": 1.75, "optB88-vdW": 1.78, "RPBE": 1.81}, {"member": "Ru(10-15)", "rev-vdW-DF2": 1.85, "r²SCAN+rVV10": 1.99, "optB88-vdW": 1.92, "RPBE": 2.07}, {"member": "W(110)", "rev-vdW-DF2": 1.7, "r²SCAN+rVV10": 1.8, "optB88-vdW": 1.76, "RPBE": 1.83}], "agreement": {"margin": 0.05, "all methods but RPBE": {"on_each_member's_sign": {"agree": 11, "disagree": 0}, "on_each_pair's_order": {"agree": 45, "disagree": 0, "too_close_to_tell": 10}}, "all methods": {"on_each_member's_sign": {"agree": 11, "disagree": 0}, "on_each_pair's_order": {"agree": 42, "disagree": 5, "too_close_to_tell": 8}}, "r²SCAN+rVV10 against rev-vdW-DF2": {"on_each_member's_sign": {"agree": 11, "disagree": 0}, "on_each_pair's_order": {"agree": 46, "disagree": 0, "too_close_to_tell": 9}, "mean_difference": 0.0609, "mean_absolute_difference_as_percent_of_the_mean_size": 5.9, "mean_absolute_difference_in_changes_between_members_as_percent_of_their_mean_size": 31.1}, "optB88-vdW against rev-vdW-DF2": {"on_each_member's_sign": {"agree": 11, "disagree": 0}, "on_each_pair's_order": {"agree": 46, "disagree": 0, "too_close_to_tell": 9}, "mean_difference": 0.0591, "mean_absolute_difference_as_percent_of_the_mean_size": 3.8, "mean_absolute_difference_in_changes_between_members_as_percent_of_their_mean_size": 8.0}, "RPBE against rev-vdW-DF2": {"on_each_member's_sign": {"agree": 11, "disagree": 0}, "on_each_pair's_order": {"agree": 43, "disagree": 1, "too_close_to_tell": 11}, "mean_difference": 0.0927, "mean_absolute_difference_as_percent_of_the_mean_size": 6.8, "mean_absolute_difference_in_changes_between_members_as_percent_of_their_mean_size": 36.3}}}]}